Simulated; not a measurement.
{"formula": "C24H24CuN6O8S2", "space_group": "P-1", "property": "band gap and magnetic moments under pressure", "method": {"name": "r²SCAN+rVV10, from cells of slightly less and more volume with the shape and atoms relaxed, at 0 K", "program": "dft", "known_error": "In our tests of r²SCAN on nine mostly stiff crystals without moments, the gap's dE/d ln V was on average 1.0 eV from the measured one and its dE/dP 7 meV per GPa, though a soft crystal's error per GPa can be many times that, and those tests say nothing of a magnet's slopes."}, "notes": ["Its molecules, chains or layers are only weakly bound to one another, so the modulus, and any slope per GPa, is rough.", "The remaining notes are on the crystal's structure and ground state.", "r²SCAN binds monovalent Cu in oxides too weakly against divalent Cu and the metal, by about 0.1 eV for each Cu atom in our test against measurement. So it makes Cu₂O unstable against CuO and Cu, though the real one is stable.", "Without a U, the gap in r²SCAN+rVV10 of a compound with moments on an open d shell can be several times too narrow.", "r²SCAN+rVV10 can choose the wrong magnetic order, or give one to a crystal that really has none."], "caution": "Some of these results are doubtful; see the notes after them.", "values": {"gap_slope_with_pressure_meV_per_GPa": 13.6, "gap_slope_with_log_volume_eV": -0.29, "least_direct_gap_slope_with_log_volume_eV": -0.82, "log_moment_slope_with_log_volume": null, "hydrostatic_bulk_modulus_GPa": 21.5}, "structure": {"cell": {"a": 5.799, "b": 6.892, "c": 15.115, "alpha": 100.84, "beta": 98.94, "gamma": 95.57}, "sites": [["N", "2i", 0.1565, 0.1606, 0.9196], ["N", "2i", 0.1622, 0.8079, 0.5548], ["N", "2i", 0.3588, 0.7727, 0.5342], ["H", "2i", -0.0142, 0.549, 0.4163], ["H", "2i", -0.0147, 0.4064, 0.2521], ["H", "2i", 0.083, 0.2902, 0.9224], ["H", "2i", 0.181, 0.0348, 0.3841], ["H", "2i", 0.1897, 0.8715, 0.2233], ["H", "2i", 0.2506, 0.7237, 0.0335], ["H", "2i", 0.3248, 0.194, 0.955], ["H", "2i", 0.2883, 0.7507, 0.9377], ["H", "2i", 0.2889, 0.3515, 0.7142], ["H", "2i", 0.2865, 0.2176, 0.5484], ["H", "2i", 0.5017, 0.9811, 0.8595], ["H", "2i", 0.5134, 0.8255, 0.6992], ["Cu", "1a", 0, 0, 0], ["C", "2i", 0.0307, 0.0266, 0.3303], ["C", "2i", 0.0363, 0.9369, 0.2409], ["C", "2i", 0.1422, 0.5709, 0.3868], ["C", "2i", 0.1427, 0.4917, 0.2958], ["C", "2i", 0.1577, 0.0688, 0.8272], ["C", "2i", 0.1697, 0.8918, 0.6473], ["C", "2i", 0.3471, 0.6806, 0.4421], ["C", "2i", 0.3476, 0.5237, 0.26], ["C", "2i", 0.3542, 0.9805, 0.8058], ["C", "2i", 0.3612, 0.8932, 0.7165], ["C", "2i", 0.446, 0.373, 0.685], ["C", "2i", 0.4454, 0.2975, 0.5931], ["O", "2i", 0.1894, 0.5575, 0.0944], ["O", "2i", 0.2244, 0.2267, 0.1225], ["O", "2i", 0.2674, 0.8274, 0.9968], ["O", "2i", 0.4208, 0.5458, 0.8746], ["S", "2i", 0.3375, 0.433, 0.1421]], "relaxed_in": "r²SCAN+rVV10", "starting_structure": "a measured one from the Crystallography Open Database"}, "ground_state": {"method": "r²SCAN+rVV10", "program": "dft", "energy_above_hull_meV_per_atom": 250, "band_gap_eV": 1.01, "magnetic_order": "ferromagnetic", "kind_of_order_is_decided_in_this_method": false}, "notes_on_the_results": {"notes": ["With 2% less and more volume (steps of 0.02 in ln V), and the shape and atoms relaxed, in the same magnetic order, the pressure changes by +0.47 and −0.39 GPa, which is a bulk modulus of 21.5 GPa. Each 1% of volume changes a by 0.31%, b by 0.37% and c by 0.35%, and the angles too.", "The r²SCAN+rVV10 gap changes by +6 meV when squeezed and by −6 meV when stretched, so dE/d ln V is −0.29 eV and dE/dP is 13.6 meV per GPa.", "The least direct gap changes by +16 meV when squeezed and by −16 meV when stretched, so its dE/d ln V is −0.82 eV and its dE/dP is 37.9 meV per GPa.", "The moments are too weak for a slope, at 0.021 μB per atom. From the squeezed cell to the stretched one, the integral of the spin density's size is 0.021, 0.021 and 0.021 μB per atom.", "A slope of under 1 eV in the volume is within the method's error, so even its sign is unsure.", "The remaining notes are on the crystal's structure and ground state.", "The magnetic order is undecided, since the lowest states are too close to rank with confidence.", "The gap depends on the order: in r²SCAN+rVV10 and on the same k-points, another state, with opposed spins and no net moment, has a gap that is 0.09 eV wider."]}, "run_times": {"this_property": ["r²SCAN+rVV10 relaxation in a fixed cell, 11 runs (65 atoms, 72 k-points, spin-polarised): from 74 s (6 steps) to 6.3 min (10 steps) on 16 vCPUs, summing to 37 min.", "r²SCAN+rVV10 single point with band energies, 3 runs (65 atoms, 72 k-points, bands at 63 k-points, spin-polarised): 1.9 to 2.8 min each on 16 vCPUs (Intel Xeon), summing to 6.7 min.", "Together these used 12 vCPU-hours."]}}